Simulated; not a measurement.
{"series": "Core levels after adsorption of MeOH on amorphous HfO₂", "what_changes": "how the surface is ended", "about": "These values are gathered from the members' own records, and the series may have further members that aren't given here. A pair of members is compared in the methods that have both. The methods disagree on it if two put it in opposite orders, each by more than any stated margin, and it's otherwise too close to tell if one is within that margin. Signs are counted likewise. A percentage is null where the mean size is within the margin. Agreement between methods doesn't show that they're right.", "quantities": [{"quantity": "O 1s binding energy from the clean face's vacuum level, in eV", "methods_and_checks": ["Plane-wave PAW DFT in VASP 6.6.1, as the difference of total energies with and without a core hole, corrected on a surface for the hole's periodic images. Each functional takes the same structure, which r²SCAN+rVV10 in our DFT code relaxed, mostly from a learned potential's proposal. Each element's binding energies are tied to one measured line, so the functionals' agreement on their size shows little, and it's their changes between members that test them. The runs have a frozen core, and on our test molecules r²SCAN's 2p shifts of Al, Si, P and S were on average 6 to 7% larger than all-electron PySCF's, by up to 0.6 eV, and some metals' were off by as large a share or more. A small shift whose initial- and final-state parts nearly cancel can be off by a larger one. A member with unlike atoms of an element gives the sort that its note names. Unless the quantity names an element, that atom can be of another element from one member to the next, as the one that binds comes first. Outside metals each face has its own zero, its vacuum level, so a change of binding energy between faces includes that of their potentials, and spectra wouldn't show it as it stands. Members can differ in their site and coverage, and their own records have the known errors."], "members": [{"member": "bare amorphous HfO₂", "note": "1s of O in MeOH, bonded to H and C, and to Hf of the surface; its sort is unchecked against measurements", "r²SCAN": 538.88, "HSE06": 538.9, "PBEsol": 538.9}, {"member": "amorphous HfO₂ with 6.7 F per nm²", "note": "1s of O in MeOH, bonded to H and C, and to Hf of the surface; its sort is unchecked against measurements", "r²SCAN": 539.54, "HSE06": 539.56, "PBEsol": 539.53}, {"member": "amorphous HfO₂ with 6.7 OH per nm²", "note": "1s of O in MeOH, bonded to H and C, and to Hf of the surface; its sort is unchecked against measurements", "r²SCAN": 537.68, "HSE06": 537.69, "PBEsol": 537.66}], "agreement": {"margin": 0.1, "all methods": {"on_each_member's_sign": {"agree": 3, "disagree": 0}, "on_each_pair's_order": {"agree": 3, "disagree": 0}}, "HSE06 against r²SCAN": {"on_each_member's_sign": {"agree": 3, "disagree": 0}, "on_each_pair's_order": {"agree": 3, "disagree": 0}, "mean_difference": 0.0167, "mean_absolute_difference_as_percent_of_the_mean_size": 0.0, "mean_absolute_difference_in_changes_between_members_as_percent_of_their_mean_size": 0.5}, "PBEsol against r²SCAN": {"on_each_member's_sign": {"agree": 3, "disagree": 0}, "on_each_pair's_order": {"agree": 3, "disagree": 0}, "mean_difference": -0.00333, "mean_absolute_difference_as_percent_of_the_mean_size": 0.0, "mean_absolute_difference_in_changes_between_members_as_percent_of_their_mean_size": 2.2}}}, {"quantity": "shift from free MeOH's O bonded to H and C, in eV", "methods_and_checks": ["Plane-wave PAW DFT in VASP 6.6.1, as the difference of total energies with and without a core hole, corrected on a surface for the hole's periodic images. Each functional takes the same structure, which r²SCAN+rVV10 in our DFT code relaxed, mostly from a learned potential's proposal. Each element's binding energies are tied to one measured line, so the functionals' agreement on their size shows little, and it's their changes between members that test them. The runs have a frozen core, and on our test molecules r²SCAN's 2p shifts of Al, Si, P and S were on average 6 to 7% larger than all-electron PySCF's, by up to 0.6 eV, and some metals' were off by as large a share or more. A small shift whose initial- and final-state parts nearly cancel can be off by a larger one. A member with unlike atoms of an element gives the sort that its note names. Unless the quantity names an element, that atom can be of another element from one member to the next, as the one that binds comes first. Outside metals each face has its own zero, its vacuum level, so a change of binding energy between faces includes that of their potentials, and spectra wouldn't show it as it stands. Members can differ in their site and coverage, and their own records have the known errors."], "members": [{"member": "bare amorphous HfO₂", "note": "1s of O in MeOH, bonded to H and C, and to Hf of the surface; counted from free MeOH's O bonded to H and C; its sort is unchecked against measurements", "r²SCAN": -0.22, "HSE06": -0.2, "PBEsol": -0.28}, {"member": "amorphous HfO₂ with 6.7 F per nm²", "note": "1s of O in MeOH, bonded to H and C, and to Hf of the surface; counted from free MeOH's O bonded to H and C; its sort is unchecked against measurements", "r²SCAN": 0.44, "HSE06": 0.46, "PBEsol": 0.35}, {"member": "amorphous HfO₂ with 6.7 OH per nm²", "note": "1s of O in MeOH, bonded to H and C, and to Hf of the surface; counted from free MeOH's O bonded to H and C; its sort is unchecked against measurements", "r²SCAN": -1.43, "HSE06": -1.41, "PBEsol": -1.52}], "agreement": {"margin": 0.1, "all methods": {"on_each_member's_sign": {"agree": 3, "disagree": 0}, "on_each_pair's_order": {"agree": 3, "disagree": 0}}, "HSE06 against r²SCAN": {"on_each_member's_sign": {"agree": 3, "disagree": 0}, "on_each_pair's_order": {"agree": 3, "disagree": 0}, "mean_difference": 0.02, "mean_absolute_difference_as_percent_of_the_mean_size": 2.9, "mean_absolute_difference_in_changes_between_members_as_percent_of_their_mean_size": 0.0}, "PBEsol against r²SCAN": {"on_each_member's_sign": {"agree": 3, "disagree": 0}, "on_each_pair's_order": {"agree": 3, "disagree": 0}, "mean_difference": -0.08, "mean_absolute_difference_as_percent_of_the_mean_size": 11.5, "mean_absolute_difference_in_changes_between_members_as_percent_of_their_mean_size": 1.6}}}, {"quantity": "C 1s binding energy from the clean face's vacuum level, in eV", "methods_and_checks": ["Plane-wave PAW DFT in VASP 6.6.1, as the difference of total energies with and without a core hole, corrected on a surface for the hole's periodic images. Each functional takes the same structure, which r²SCAN+rVV10 in our DFT code relaxed, mostly from a learned potential's proposal. Each element's binding energies are tied to one measured line, so the functionals' agreement on their size shows little, and it's their changes between members that test them. The runs have a frozen core, and on our test molecules r²SCAN's 2p shifts of Al, Si, P and S were on average 6 to 7% larger than all-electron PySCF's, by up to 0.6 eV, and some metals' were off by as large a share or more. A small shift whose initial- and final-state parts nearly cancel can be off by a larger one. A member with unlike atoms of an element gives the sort that its note names. Unless the quantity names an element, that atom can be of another element from one member to the next, as the one that binds comes first. Outside metals each face has its own zero, its vacuum level, so a change of binding energy between faces includes that of their potentials, and spectra wouldn't show it as it stands. Members can differ in their site and coverage, and their own records have the known errors."], "members": [{"member": "bare amorphous HfO₂", "note": "1s of C in MeOH, bonded to 3 H and O; its sort is unchecked against measurements", "r²SCAN": 292.16, "HSE06": 292.22, "PBEsol": 292.05}, {"member": "amorphous HfO₂ with 6.7 F per nm²", "note": "1s of C in MeOH, bonded to 3 H and O; its sort is unchecked against measurements", "r²SCAN": 292.68, "HSE06": 292.73, "PBEsol": 292.57}, {"member": "amorphous HfO₂ with 6.7 OH per nm²", "note": "1s of C in MeOH, bonded to 3 H and O; its sort is unchecked against measurements", "r²SCAN": 291.25, "HSE06": 291.31, "PBEsol": 291.12}], "agreement": {"margin": 0.1, "all methods": {"on_each_member's_sign": {"agree": 3, "disagree": 0}, "on_each_pair's_order": {"agree": 3, "disagree": 0}}, "HSE06 against r²SCAN": {"on_each_member's_sign": {"agree": 3, "disagree": 0}, "on_each_pair's_order": {"agree": 3, "disagree": 0}, "mean_difference": 0.0567, "mean_absolute_difference_as_percent_of_the_mean_size": 0.0, "mean_absolute_difference_in_changes_between_members_as_percent_of_their_mean_size": 0.7}, "PBEsol against r²SCAN": {"on_each_member's_sign": {"agree": 3, "disagree": 0}, "on_each_pair's_order": {"agree": 3, "disagree": 0}, "mean_difference": -0.117, "mean_absolute_difference_as_percent_of_the_mean_size": 0.0, "mean_absolute_difference_in_changes_between_members_as_percent_of_their_mean_size": 1.4}}}, {"quantity": "shift from free MeOH's C bonded to 3 H and O, in eV", "methods_and_checks": ["Plane-wave PAW DFT in VASP 6.6.1, as the difference of total energies with and without a core hole, corrected on a surface for the hole's periodic images. Each functional takes the same structure, which r²SCAN+rVV10 in our DFT code relaxed, mostly from a learned potential's proposal. Each element's binding energies are tied to one measured line, so the functionals' agreement on their size shows little, and it's their changes between members that test them. The runs have a frozen core, and on our test molecules r²SCAN's 2p shifts of Al, Si, P and S were on average 6 to 7% larger than all-electron PySCF's, by up to 0.6 eV, and some metals' were off by as large a share or more. A small shift whose initial- and final-state parts nearly cancel can be off by a larger one. A member with unlike atoms of an element gives the sort that its note names. Unless the quantity names an element, that atom can be of another element from one member to the next, as the one that binds comes first. Outside metals each face has its own zero, its vacuum level, so a change of binding energy between faces includes that of their potentials, and spectra wouldn't show it as it stands. Members can differ in their site and coverage, and their own records have the known errors."], "members": [{"member": "bare amorphous HfO₂", "note": "1s of C in MeOH, bonded to 3 H and O; counted from free MeOH's C bonded to 3 H and O; its sort is unchecked against measurements", "r²SCAN": -0.35, "HSE06": -0.31, "PBEsol": -0.43}, {"member": "amorphous HfO₂ with 6.7 F per nm²", "note": "1s of C in MeOH, bonded to 3 H and O; counted from free MeOH's C bonded to 3 H and O; its sort is unchecked against measurements", "r²SCAN": 0.17, "HSE06": 0.21, "PBEsol": 0.09}, {"member": "amorphous HfO₂ with 6.7 OH per nm²", "note": "1s of C in MeOH, bonded to 3 H and O; counted from free MeOH's C bonded to 3 H and O; its sort is unchecked against measurements", "r²SCAN": -1.25, "HSE06": -1.21, "PBEsol": -1.36}], "agreement": {"margin": 0.1, "all methods": {"on_each_member's_sign": {"agree": 2, "disagree": 0, "too_close_to_tell": 1}, "on_each_pair's_order": {"agree": 3, "disagree": 0}}, "HSE06 against r²SCAN": {"on_each_member's_sign": {"agree": 3, "disagree": 0}, "on_each_pair's_order": {"agree": 3, "disagree": 0}, "mean_difference": 0.04, "mean_absolute_difference_as_percent_of_the_mean_size": 6.8, "mean_absolute_difference_in_changes_between_members_as_percent_of_their_mean_size": 0.0}, "PBEsol against r²SCAN": {"on_each_member's_sign": {"agree": 2, "disagree": 0, "too_close_to_tell": 1}, "on_each_pair's_order": {"agree": 3, "disagree": 0}, "mean_difference": -0.09, "mean_absolute_difference_as_percent_of_the_mean_size": 15.3, "mean_absolute_difference_in_changes_between_members_as_percent_of_their_mean_size": 2.1}}}, {"quantity": "shift from the substrate's own line, of a surface atom that the species has changed, in eV", "methods_and_checks": ["Plane-wave PAW DFT in VASP 6.6.1, as the difference of total energies with and without a core hole, corrected on a surface for the hole's periodic images. Each functional takes the same structure, which r²SCAN+rVV10 in our DFT code relaxed, mostly from a learned potential's proposal. Each element's binding energies are tied to one measured line, so the functionals' agreement on their size shows little, and it's their changes between members that test them. The runs have a frozen core, and on our test molecules r²SCAN's 2p shifts of Al, Si, P and S were on average 6 to 7% larger than all-electron PySCF's, by up to 0.6 eV, and some metals' were off by as large a share or more. A small shift whose initial- and final-state parts nearly cancel can be off by a larger one. A member with unlike atoms of an element gives the sort that its note names. Unless the quantity names an element, that atom can be of another element from one member to the next, as the one that binds comes first. Outside metals each face has its own zero, its vacuum level, so a change of binding energy between faces includes that of their potentials, and spectra wouldn't show it as it stands. Members can differ in their site and coverage, and their own records have the known errors."], "members": [{"member": "bare amorphous HfO₂", "note": "4f7/2 of surface Hf bonded to 5 O, and to O of the species; its sort is unchecked against measurements", "r²SCAN": 0.54, "HSE06": 0.58, "PBEsol": 0.51}, {"member": "amorphous HfO₂ with 6.7 F per nm²", "note": "4f7/2 of surface Hf bonded to 3 O and 3 F, and to O of the species; its sort is unchecked against measurements", "r²SCAN": 0.68, "HSE06": 0.71, "PBEsol": 0.63}, {"member": "amorphous HfO₂ with 6.7 OH per nm²", "note": "4f7/2 of surface Hf bonded to 6 O, and to O of the species; its sort is unchecked against measurements", "r²SCAN": 0.4, "HSE06": 0.43, "PBEsol": 0.36}], "agreement": {"margin": 0.1, "all methods": {"on_each_member's_sign": {"agree": 3, "disagree": 0}, "on_each_pair's_order": {"agree": 3, "disagree": 0}}, "HSE06 against r²SCAN": {"on_each_member's_sign": {"agree": 3, "disagree": 0}, "on_each_pair's_order": {"agree": 3, "disagree": 0}, "mean_difference": 0.0333, "mean_absolute_difference_as_percent_of_the_mean_size": 6.2, "mean_absolute_difference_in_changes_between_members_as_percent_of_their_mean_size": 3.6}, "PBEsol against r²SCAN": {"on_each_member's_sign": {"agree": 3, "disagree": 0}, "on_each_pair's_order": {"agree": 3, "disagree": 0}, "mean_difference": -0.04, "mean_absolute_difference_as_percent_of_the_mean_size": 7.4, "mean_absolute_difference_in_changes_between_members_as_percent_of_their_mean_size": 7.1}}}]}